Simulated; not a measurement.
{"formula": "Fe5Zn4", "space_group": "I4/mmm", "property": "magnetic ground state among collinear orders", "method": {"name": "r²SCAN", "program": "dft", "known_error": "On metals of V to Ni other than oxides and halides in our tests, it told rightly whether a magnet has a net moment or is an antiferromagnet in 82 of 96, made strong magnets' net moments 14% too large on average, and gave moments to 13 of 22 that have no magnetic order. Its competing phases and elements may have used any of our builds. Put on one zero, their energies agreed within 0.13 meV per atom in nine of ten, but about one magnetic run in fifty ended in another state."}, "notes": ["The moments are spins alone, and a site's is that within a sphere whose radius is about 0.4 of its atom's shortest bond.", "A label such as Fe1 counts that element's sites, in the structure's order.", "Moments that are too large can reverse the polarisation's sign, as they do in iron.", "r²SCAN puts the magnetic metals Cr, Fe and Co too low in energy beside many of their compounds, so one that has been made can seem unstable, most of all where that element is among its competing phases.", "In our tests r²SCAN made most magnetic metals' net moments too large, a few by over half. A weak moment can be several times too large, and even a large one may not be real."], "caution": "Some of these results are doubtful; see the notes after them.", "structure": {"cell": {"a": 7.882, "c": 3.624}, "sites": [["Fe", "2a", 0, 0, 0], ["Fe", "8h", 0.3343, 0.3343, 0], ["Zn", "8i", 0.328, 0, 0]], "relaxed_in": "r²SCAN", "starting_structure": "a calculated one from the Alexandria database"}, "values": {"magnetic_order": "ferromagnetic", "kind_of_order_is_decided_in_this_method": true, "net_moment_μB_per_formula_unit": 12.99, "magnetisation_T": 1.34, "site_moments_μB": {"Fe1": 2.8, "Fe2": 2.75, "Zn": -0.06}, "spin_polarisation_at_fermi_level_percent": -42, "list_of_orders": [{"order": "parallel spins", "energy_meV_per_magnetic_atom": 0}, {"order": "spins opposed in 1/4 of the Fe1–Fe2 pairs at 2.59 Å, 1/4 of the Fe2–Fe2 pairs at 2.61 Å and half of the Fe1–Fe1 pairs at 3.62 Å", "energy_meV_per_magnetic_atom": 137}, {"order": "spins opposed in none of the Fe1–Fe2 pairs at 2.59 Å, half of the Fe2–Fe2 pairs at 2.61 Å and none of the Fe1–Fe1 pairs at 3.62 Å", "energy_meV_per_magnetic_atom": 160}, {"order": "spins opposed in all of the Fe1–Fe2 pairs at 2.59 Å, none of the Fe2–Fe2 pairs at 2.61 Å and none of the Fe1–Fe1 pairs at 3.62 Å", "energy_meV_per_magnetic_atom": 200}]}, "ground_state": {"method": "r²SCAN", "program": "dft", "energy_above_hull_meV_per_atom": 34}, "notes_on_the_results": {"notes": ["By their coarse meshes of k-points, the list's energies can be several meV off.", "The polarisation is averaged over about 0.1 eV, and is negative since it favours the minority spin.", "In a separate calculation of its elastic constants at 0 K, a strain lowered the structure's energy, so it came out mechanically unstable. These values are for it undistorted.", "This is the lowest state found from 12 collinear starts. The list's distances and energies, per Fe, are from rougher runs with fewer k-points, on the structure relaxed from parallel spins. With the two compared states relaxed and with the full k-points, the best other state (spins opposed in none of the Fe1–Fe2 pairs at 2.59 Å, half of Fe2–Fe2 at 2.61 Å and none of Fe1–Fe1 at 3.62 Å) lies 98 meV per Fe higher. The list leaves out further states, from +176 up.", "The best other state, which lay at +160 meV per Fe in the rougher runs, has relaxed into a structure that differs from the ground state's by a strain of up to 5.5% and shifts of up to 0.11 Å. A start with parallel spins that is relaxed from there reaches no clearly lower form."]}}